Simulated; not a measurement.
{"formula": "Cu6Au2Zn3", "space_group": "P-1", "property": "electric field gradients and quadrupole couplings", "method": {"name": "r²SCAN", "program": "dft", "known_error": "These runs use's own PAW data, which differ from the ground state's."}, "notes": ["The gradients are for atoms at rest. Vzz is the tensor's principal value of largest size. A coupling is the size of eQVzz/h, for the isotope's tabulated quadrupole moment Q (Stone, IAEA, INDC(NDS)-0833, 2021). A site's number counts its element's sites in the structure's order.", "Spin–orbit coupling is left out, which can move the gradients at and beside Au. In our tests it moved some heavy elements' by next to nothing, and Bi's in Bi₂Se₃ by over half."], "caution": "Some of these results are doubtful; see the notes after them.", "values": {"sites": {"Cu1": {"Vzz_1e21_V_per_m2": 3.1, "asymmetry": 0.64, "isotope": "63Cu", "quadrupole_coupling_size_MHz": 16.5, "highest_NQR_line_MHz": 8.78}, "Cu2": {"Vzz_1e21_V_per_m2": -2.7, "asymmetry": 0.32, "isotope": "63Cu", "quadrupole_coupling_size_MHz": 14.4, "highest_NQR_line_MHz": 7.29}, "Cu3": {"Vzz_1e21_V_per_m2": 1.93, "asymmetry": 0.5, "isotope": "63Cu", "quadrupole_coupling_size_MHz": 10.3, "highest_NQR_line_MHz": 5.35}, "Au": {"Vzz_1e21_V_per_m2": -15.7, "asymmetry": 0.87, "Vzz_axis": "at 44° to its shortest bond (to Cu)", "isotope": "197Au", "quadrupole_coupling_size_MHz": 208, "highest_NQR_line_MHz": 116}, "Zn1": {"Vzz_1e21_V_per_m2": 6.62, "asymmetry": 0.36, "isotope": "67Zn", "quadrupole_coupling_size_MHz": 19.5, "highest_NQR_line_MHz": 5.72}, "Zn2": {"Vzz_1e21_V_per_m2": 4.23, "asymmetry": 0.24, "isotope": "67Zn", "quadrupole_coupling_size_MHz": 12.5, "highest_NQR_line_MHz": 3.7}}}, "structure": {"cell": {"a": 4.846, "b": 4.914, "c": 6.374, "alpha": 94.22, "beta": 98.14, "gamma": 94.39}, "sites": [["Cu", "2i", 0.1261, 0.8581, 0.6322], ["Cu", "2i", 0.1378, 0.4865, 0.1892], ["Cu", "2i", 0.4434, 0.7445, 0.9742], ["Au", "2i", 0.3109, 0.3803, 0.643], ["Zn", "1a", 0, 0, 0], ["Zn", "2i", 0.3578, 0.0264, 0.3172]], "relaxed_in": "r²SCAN", "starting_structure": "a calculated one from the Alexandria database"}, "ground_state": {"method": "r²SCAN", "program": "dft", "energy_above_hull_meV_per_atom": 92, "magnetic_order": "none"}, "notes_on_the_results": {"notes": ["By Löwdin's projections in the DFT code, Au's d orbitals hold 9.77 electrons, and dxy + dx²−y² − (dxz + dyz)/2 − dz² is +0.03, with z along the axis of Vzz. These counts move charge from anions to cations, so they compare only between sites with like neighbours, and to about 0.03 electron. A positive imbalance makes Vzz more positive, but uneven p orbitals, which aren't counted, often outweigh it.", "The gradient at Au is less sure than the known error says. Those of linear gold(I) were 11 to 38% too small, and those of square-planar gold(III) up to 1.9 mm/s off, most of all where the measured one is near zero.", "At Cu1, Cu2, Cu3, Zn1 and Zn2, a coarser mesh of k-points may change the gradient by up to a quarter, or by 0.04 × 10²¹ V/m² where it is small.", "Where the asymmetry is near 1, Vzz's sign and axis say little."]}, "run_times": {"this_property": ["r²SCAN single point with electric field gradients (11 atoms, 1,300 k-points): 89 s on 16 vCPUs (Intel Xeon).", "r²SCAN single point with electric field gradients on a coarser k-mesh as a check (11 atoms, 600 k-points): 48 s on 4 vCPUs (Intel Xeon).", "r²SCAN single point (11 atoms, 600 k-points): 81 s on 16 vCPUs (Intel Xeon).", "Together these used 49 vCPU-minutes."]}}